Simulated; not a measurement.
{"series": "Crystals in Pnma with 4 Au and 4 X in the primitive cell: Hall coefficients", "what_changes": "the element X, and at times its site or the structure's type", "about": "These values are gathered from the members' own records, and the series may have further members that aren't given here. A pair of members is compared in the methods that have both. The methods disagree on it if two put it in opposite orders, each by more than any stated margin, and it's otherwise too close to tell if one is within that margin. Signs are counted likewise. A percentage is null where the mean size is within the margin. Agreement between methods doesn't show that they're right.", "quantities": [{"quantity": "the mean weak-field Hall coefficient at 295 K, for equal mean free paths, in 1e-10 m³/C", "methods_and_checks": ["Plane-wave PAW DFT, on perfect crystals at zero pressure, some of which may really be disordered, or stable only at another pressure or temperature. The main method is r²SCAN. Every method takes the main one's 0 K lattice. The transport is semiclassical, and the scattering isn't calculated: all states are assumed to have equal paths. The mean is a third of the Hall tensor's trace, and is negative for electrons. Our Hall coefficients missed their lab check, which was fixed beforehand for equal paths. In 15 nonmagnetic compounds at room temperature, two of them silicides and none an aluminide, the main method's differed from the measured ones by a median 59%, with one sign wrong, and 5 of 14 elements' signs were wrong too. For equal times the compounds' differed by 57%, with no sign wrong. With the phonons' own scattering they differed by 39%, with no sign wrong, in the 14 that gave a value. Most of the measurements are of films or were read off figures, and three doubtful ones were left out. Other studies of three of our worst misses, which we looked for only afterwards, differ from those used by up to tenfold and lie nearer to ours, so these figures may overstate our errors up to twofold."], "members": [{"member": "AuGa (Pnma)", "note": "In r²SCAN its bands' parts of the mean Hall coefficient for equal paths nearly cancel, so unequal scattering could change even its sign. In r²SCAN its ρλ differs 2-fold between directions, so a polycrystal's Hall coefficient can lie far from this mean.", "r²SCAN": -0.197, "PBEsol": -0.081, "LAK": -0.199, "HSE06": -0.504, "r²SCAN with spin–orbit coupling": -0.366}, {"member": "BaAu (Pnma)", "note": "The mean Hall coefficient's sign depends on the scattering: r²SCAN's for equal paths is the opposite of that for equal times, and so may be wrong. In r²SCAN its bands' parts of the mean Hall coefficient for equal paths nearly cancel, so unequal scattering could change even its sign.", "r²SCAN": -1.89, "PBEsol": -1.34, "LAK": -2.14, "HSE06": -1.39, "r²SCAN with spin–orbit coupling": -2.93}, {"member": "LaAu (Pnma)", "note": "In HSE06 the program warned of a possible lower state, with a gap or unpaired spins, though true metals can get that warning too. None was searched for. For a field along at least one axis, the Hall coefficient's sign depends on the scattering. In r²SCAN its bands' parts of the mean Hall coefficient for equal paths nearly cancel, so unequal scattering could change even its sign.", "r²SCAN": -0.384, "PBEsol": -2.05, "LAK": -2.32, "HSE06": -4.44, "r²SCAN with spin–orbit coupling": 1.54}], "agreement": {"margin": 0.05, "all methods": {"on_each_member's_sign": {"agree": 2, "disagree": 1}, "on_each_pair's_order": {"agree": 1, "disagree": 2}}, "PBEsol against r²SCAN": {"on_each_member's_sign": {"agree": 3, "disagree": 0}, "on_each_pair's_order": {"agree": 2, "disagree": 1}, "mean_difference": -0.333, "mean_absolute_difference_as_percent_of_the_mean_size": 94.4, "mean_absolute_difference_in_changes_between_members_as_percent_of_their_mean_size": 130.9}, "LAK against r²SCAN": {"on_each_member's_sign": {"agree": 3, "disagree": 0}, "on_each_pair's_order": {"agree": 2, "disagree": 1}, "mean_difference": -0.729, "mean_absolute_difference_as_percent_of_the_mean_size": 88.5, "mean_absolute_difference_in_changes_between_members_as_percent_of_their_mean_size": 114.2}, "HSE06 against r²SCAN": {"on_each_member's_sign": {"agree": 3, "disagree": 0}, "on_each_pair's_order": {"agree": 2, "disagree": 1}, "mean_difference": -1.29, "mean_absolute_difference_as_percent_of_the_mean_size": 196.8, "mean_absolute_difference_in_changes_between_members_as_percent_of_their_mean_size": 269.1}, "r²SCAN with spin–orbit coupling against r²SCAN": {"on_each_member's_sign": {"agree": 2, "disagree": 1}, "on_each_pair's_order": {"agree": 2, "disagree": 1}, "mean_difference": 0.238, "mean_absolute_difference_as_percent_of_the_mean_size": 126.8, "mean_absolute_difference_in_changes_between_members_as_percent_of_their_mean_size": 175.1}}}, {"quantity": "the mean weak-field Hall coefficient at 295 K, for equal relaxation times, in 1e-10 m³/C", "methods_and_checks": ["Plane-wave PAW DFT, on perfect crystals at zero pressure, some of which may really be disordered, or stable only at another pressure or temperature. The main method is r²SCAN. Every method takes the main one's 0 K lattice. The transport is semiclassical, and the scattering isn't calculated: all states are assumed to have equal times. The mean is a third of the Hall tensor's trace, and is negative for electrons. Our Hall coefficients missed their lab check, which was fixed beforehand for equal paths. In 15 nonmagnetic compounds at room temperature, two of them silicides and none an aluminide, the main method's differed from the measured ones by a median 59%, with one sign wrong, and 5 of 14 elements' signs were wrong too. For equal times the compounds' differed by 57%, with no sign wrong. With the phonons' own scattering they differed by 39%, with no sign wrong, in the 14 that gave a value. Most of the measurements are of films or were read off figures, and three doubtful ones were left out. Other studies of three of our worst misses, which we looked for only afterwards, differ from those used by up to tenfold and lie nearer to ours, so these figures may overstate our errors up to twofold."], "members": [{"member": "AuGa (Pnma)", "note": "In r²SCAN its bands' parts of the mean Hall coefficient for equal paths nearly cancel, so unequal scattering could change even its sign. In r²SCAN its ρλ differs 2-fold between directions, so a polycrystal's Hall coefficient can lie far from this mean.", "r²SCAN": -0.285, "PBEsol": -0.208, "LAK": -0.274, "HSE06": -0.466, "r²SCAN with spin–orbit coupling": -0.393}, {"member": "BaAu (Pnma)", "note": "The mean Hall coefficient's sign depends on the scattering: r²SCAN's for equal paths is the opposite of that for equal times, and so may be wrong. In r²SCAN its bands' parts of the mean Hall coefficient for equal paths nearly cancel, so unequal scattering could change even its sign.", "r²SCAN": 3.33, "PBEsol": 3.56, "LAK": 3.49, "HSE06": 3.84, "r²SCAN with spin–orbit coupling": 0.993}, {"member": "LaAu (Pnma)", "note": "In HSE06 the program warned of a possible lower state, with a gap or unpaired spins, though true metals can get that warning too. None was searched for. For a field along at least one axis, the Hall coefficient's sign depends on the scattering. In r²SCAN its bands' parts of the mean Hall coefficient for equal paths nearly cancel, so unequal scattering could change even its sign.", "r²SCAN": -1.05, "PBEsol": -1.76, "LAK": -1.43, "HSE06": -4.09, "r²SCAN with spin–orbit coupling": -2.95}], "agreement": {"margin": 0.05, "all methods": {"on_each_member's_sign": {"agree": 3, "disagree": 0}, "on_each_pair's_order": {"agree": 3, "disagree": 0}}, "PBEsol against r²SCAN": {"on_each_member's_sign": {"agree": 3, "disagree": 0}, "on_each_pair's_order": {"agree": 3, "disagree": 0}, "mean_difference": -0.134, "mean_absolute_difference_as_percent_of_the_mean_size": 21.8, "mean_absolute_difference_in_changes_between_members_as_percent_of_their_mean_size": 21.5}, "LAK against r²SCAN": {"on_each_member's_sign": {"agree": 3, "disagree": 0}, "on_each_pair's_order": {"agree": 3, "disagree": 0}, "mean_difference": -0.0697, "mean_absolute_difference_as_percent_of_the_mean_size": 11.8, "mean_absolute_difference_in_changes_between_members_as_percent_of_their_mean_size": 12.3}, "HSE06 against r²SCAN": {"on_each_member's_sign": {"agree": 3, "disagree": 0}, "on_each_pair's_order": {"agree": 3, "disagree": 0}, "mean_difference": -0.904, "mean_absolute_difference_as_percent_of_the_mean_size": 80.0, "mean_absolute_difference_in_changes_between_members_as_percent_of_their_mean_size": 81.1}, "r²SCAN with spin–orbit coupling against r²SCAN": {"on_each_member's_sign": {"agree": 3, "disagree": 0}, "on_each_pair's_order": {"agree": 3, "disagree": 0}, "mean_difference": -1.45, "mean_absolute_difference_as_percent_of_the_mean_size": 93.1, "mean_absolute_difference_in_changes_between_members_as_percent_of_their_mean_size": 50.9}}}, {"quantity": "the transverse magnetoresistance at 295 K, in 10 T and for a path of 10 nm, in %", "methods_and_checks": ["Plane-wave PAW DFT, on perfect crystals at zero pressure, some of which may really be disordered, or stable only at another pressure or temperature. The main method is r²SCAN. Every method takes the main one's 0 K lattice. The transport is semiclassical, and the scattering isn't calculated: all states are assumed to have equal paths. It's a mean over three axes at right angles, and has no lab check."], "members": [{"member": "AuGa (Pnma)", "r²SCAN": 1.9, "PBEsol": 1.9, "LAK": 1.9, "HSE06": 1.9, "r²SCAN with spin–orbit coupling": 1.8}, {"member": "BaAu (Pnma)", "r²SCAN": 2.4, "PBEsol": 2.4, "LAK": 2.5, "HSE06": 2.5, "r²SCAN with spin–orbit coupling": 2.6}, {"member": "LaAu (Pnma)", "note": "In HSE06 the program warned of a possible lower state, with a gap or unpaired spins, though true metals can get that warning too. None was searched for.", "r²SCAN": 4.6, "PBEsol": 4.8, "LAK": 4.7, "HSE06": 5.0, "r²SCAN with spin–orbit coupling": 4.4}], "agreement": {"margin": 0.01, "all methods": {"on_each_member's_sign": {"agree": 3, "disagree": 0}, "on_each_pair's_order": {"agree": 3, "disagree": 0}}, "PBEsol against r²SCAN": {"on_each_member's_sign": {"agree": 3, "disagree": 0}, "on_each_pair's_order": {"agree": 3, "disagree": 0}, "mean_difference": 0.0667, "mean_absolute_difference_as_percent_of_the_mean_size": 2.2, "mean_absolute_difference_in_changes_between_members_as_percent_of_their_mean_size": 7.4}, "LAK against r²SCAN": {"on_each_member's_sign": {"agree": 3, "disagree": 0}, "on_each_pair's_order": {"agree": 3, "disagree": 0}, "mean_difference": 0.0667, "mean_absolute_difference_as_percent_of_the_mean_size": 2.2, "mean_absolute_difference_in_changes_between_members_as_percent_of_their_mean_size": 3.7}, "HSE06 against r²SCAN": {"on_each_member's_sign": {"agree": 3, "disagree": 0}, "on_each_pair's_order": {"agree": 3, "disagree": 0}, "mean_difference": 0.167, "mean_absolute_difference_as_percent_of_the_mean_size": 5.6, "mean_absolute_difference_in_changes_between_members_as_percent_of_their_mean_size": 14.8}, "r²SCAN with spin–orbit coupling against r²SCAN": {"on_each_member's_sign": {"agree": 3, "disagree": 0}, "on_each_pair's_order": {"agree": 3, "disagree": 0}, "mean_difference": -0.0333, "mean_absolute_difference_as_percent_of_the_mean_size": 5.6, "mean_absolute_difference_in_changes_between_members_as_percent_of_their_mean_size": 14.8}}}]}